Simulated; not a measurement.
{"formula": "GeSi", "crystal": "ordered SiGe", "space_group": "F-43m", "property": "the lattice thermal conductivity of a pure crystal", "method": {"programs": "VASP 6.6.1 for the forces, phono3py 4.13 for three-phonon scattering and the Boltzmann equation, FourPhonon 1.3 for four-phonon scattering, and our own scripts for the sum over the three lowest branches, isotope scattering (by Tamura's formula), relaxations and force constants", "steps": ["The pure crystal was relaxed in each method, at 0 K and with no thermal expansion. HSE06's was relaxed in r²SCAN with the hybrid's change in the forces and stress added, as found in a supercell of 64 atoms.", "Its harmonic force constants come from moving each atom by ±0.02 Å, in r²SCAN in a supercell of 216 atoms. HSE06's and PBEsol's are those, plus the method's own difference from r²SCAN in 64 atoms. Each supercell has one k-point, away from Γ, and a cutoff of 420 eV. The host's Ge has its d shell in the PAW core. The dipoles' long-range part has VASP's Born charges in PBEsol, and the electronic permittivity in r²SCAN from our DFT code.", "Its third- and fourth-order constants were fitted to the forces in small, randomly shaken supercells, in r²SCAN and in PBEsol. HSE06 has no fit of its own. It takes r²SCAN's, with the third order multiplied by 1.01, the ratio of the two methods' cubic forces in one shaken supercell.", "The conductivity is the lattice's alone, with three-phonon, four-phonon and natural isotope scattering, and is a mean over directions unless one is named. Relaxation times were summed over a mesh of 29,791 wavevectors, except in the three lowest branches, which our own script summed over 6,000 distinct ones that crowd towards Γ. There the three- and four-phonon rates are interpolated, with the three-phonon ones near Γ calculated on meshes two and four times as fine. For longer waves than were calculated, both are taken to fall as the square of the frequency. What the full solution of the Boltzmann equation adds to the relaxation times' result was taken from a mesh of 9,261 wavevectors, and the tunnelling between branches was added."], "known_error": "Against measurements on 12 pure diamond, zincblende and wurtzite crystals at 300 K, the conductivity is typically off by 6% in r²SCAN, 7% in HSE06 and 8% in PBEsol, and ten are within 20% in every method. CdTe and ZnTe are 22 to 64% too high, though those samples conduct about a quarter less than handbooks give. No oxide, and no other structure, was among them. "}, "results": {"r²SCAN": {"mean_conductivity_W_per_m_K": {"200 K": 194, "300 K": 128, "400 K": 95.0, "600 K": 61.1}, "at_300_K_W_per_m_K": {"with no isotope scattering": 194, "with boundaries that limit free paths to 20 nm": 10.5, "with boundaries that limit free paths to 100 nm": 29.5, "with boundaries that limit free paths to 1000 nm": 73.1}, "below_which_10_50_and_90_percent_of_the_heat_is_carried_by_relaxation_times_at_300_K": {"frequency_THz": [0.65, 2.1, 4.0], "free_path_nm": [75, 780]}, "highest_phonon_THz": 12.5, "the_three_speeds_of_sound_averaged_over_directions_km_per_s": [3.68, 4.11, 6.61]}, "HSE06": {"mean_conductivity_W_per_m_K": {"200 K": 203, "300 K": 133, "400 K": 99.5, "600 K": 64.4}, "at_300_K_W_per_m_K": {"with no isotope scattering": 205, "with boundaries that limit free paths to 20 nm": 10.7, "with boundaries that limit free paths to 100 nm": 30.5, "with boundaries that limit free paths to 1000 nm": 75.5}, "below_which_10_50_and_90_percent_of_the_heat_is_carried_by_relaxation_times_at_300_K": {"frequency_THz": [0.59, 2.2, 4.0], "free_path_nm": [76, 810]}, "highest_phonon_THz": 12.8, "the_three_speeds_of_sound_averaged_over_directions_km_per_s": [3.7, 4.13, 6.65]}, "PBEsol": {"mean_conductivity_W_per_m_K": {"200 K": 168, "300 K": 107, "400 K": 77.5, "600 K": 48.1}, "at_300_K_W_per_m_K": {"with no isotope scattering": 146, "with boundaries that limit free paths to 20 nm": 9.7, "with boundaries that limit free paths to 100 nm": 26.1, "with boundaries that limit free paths to 1000 nm": 61.0}, "below_which_10_50_and_90_percent_of_the_heat_is_carried_by_relaxation_times_at_300_K": {"frequency_THz": [0.52, 1.9, 3.7], "free_path_nm": [62, 840]}, "highest_phonon_THz": 12.2, "the_three_speeds_of_sound_averaged_over_directions_km_per_s": [3.41, 3.85, 6.34]}}, "structure": {"cell_in_Å": {"r²SCAN": {"a": 5.553}, "HSE06": {"a": 5.546}, "PBEsol": {"a": 5.56}}, "sites_in_r²SCAN": [["Ge", "4a", 0.0, 0.0, 0.0], ["Si", "4c", 0.25, 0.25, 0.25]], "starting_structure": "a calculated one from the Materials Project"}, "notes": ["The real material's atoms are disordered, which scatters phonons strongly. This ordered model conducts much better, so a defect lowers its conductivity by a larger share."], "run_times": ["r²SCAN relaxation of the host in VASP (2 atoms): 79 s on 16 vCPUs (AMD EPYC).", "r²SCAN single point of the host's supercell in VASP, 10 runs (64 to 216 atoms): 24 to 325 s each on 32 vCPUs (AMD EPYC, Intel Xeon).", "r²SCAN force constants of the host in VASP, 2 runs (216 atoms): 1,236 to 1,672 s each on 32 vCPUs (AMD EPYC).", "the choice of shaken supercells: 1 s on 4 vCPUs (AMD EPYC).", "r²SCAN forces in a shaken supercell of the host in VASP, 38 runs (16 to 32 atoms): 63 to 244 s each on 16 vCPUs (AMD EPYC, Intel Xeon).", "PBEsol relaxation of the host in VASP (2 atoms): 28 s on 16 vCPUs (AMD EPYC).", "PBEsol Born charges of the host in VASP (2 atoms): 78 s on 32 vCPUs (AMD EPYC).", "the fit of the host's anharmonic force constants, 2 runs: 3 to 8 s each on 16 vCPUs (AMD EPYC).", "three-phonon and isotope scattering in phono3py, 3 runs: 488 to 621 s each on 16 vCPUs (AMD EPYC).", "four-phonon scattering in FourPhonon, 12 runs: 18 to 27 s each on 16 vCPUs (AMD EPYC).", "three-phonon scattering near Γ, on finer meshes, in phono3py, 9 runs: 73 to 195 s each on 16 vCPUs (AMD EPYC, Intel Xeon).", "the pure crystal's Boltzmann equation in phono3py, 3 runs: 184 to 215 s each on 16 vCPUs (AMD EPYC).", "HSE06 single point of the host's supercell in VASP, 7 runs (64 atoms): 102 to 155 s each on 32 vCPUs (AMD EPYC, Intel Xeon).", "r²SCAN relaxation of the host, with the hybrid's change in its forces and stress added, in VASP, 2 runs (2 atoms): 31 to 62 s each on 16 vCPUs (AMD EPYC, Intel Xeon).", "HSE06 force constants of the host in VASP, 2 runs (64 atoms): 429 to 444 s each on 32 vCPUs (AMD EPYC).", "r²SCAN force constants of the host in VASP, 2 runs (64 atoms): 237 to 267 s each on 16 vCPUs (AMD EPYC).", "PBEsol single point of the host's supercell in VASP, 3 runs (64 atoms): 13 to 16 s each on 32 vCPUs (AMD EPYC).", "PBEsol force constants of the host in VASP, 2 runs (64 atoms): 96 to 113 s each on 16 vCPUs (AMD EPYC).", "PBEsol forces in a shaken supercell of the host in VASP, 38 runs (16 to 32 atoms): 30 to 174 s each on 16 vCPUs (AMD EPYC, Intel Xeon)."]}